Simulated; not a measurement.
{"film": "amorphous In–Ga–Zn oxide (In:Ga:Zn = 1:3:2)", "defect": "an oxygen vacancy", "method": "Plane-wave PAW DFT in VASP 6.6.1, with the potentials In_d, Ga_d_GW, Zn, O and H, at 450 eV, in a periodic amorphous cell of about 72 metal atoms, made self-consistent at the one k-point (¼, ¼, ¼). Each run begins with a rough one in PBEsol, which in a charged cell gives a BRMIX warning, as it starts from neutral atoms. Every run is a single point at a structure that r²SCAN relaxed in our DFT code, in a cell that a learned potential had quenched. A defect's structure is a minimum from a search about one site. It needn't be the lowest there, nor its charge the stable one. The cell has one defect for about 100 O, and a uniform background cancels any charge. Its O are matched to the perfect film's by the least movement, which also names any vacant site, and a distance from the defect is from the nearest of that site and its H. r²SCAN and LAK are meta-GGAs, and HSE06 is a screened hybrid. A hyperfine coupling, as ESR or ENDOR sees it, is between the cell's one unpaired electron and a nucleus, with the atoms at rest, scalar relativity and no spin–orbit coupling. It has an isotropic (Fermi contact) part and a dipolar one, and its principal values include both. The core's polarisation is included for O, and left out for the metals. The nuclear g-factors are 5.586 for ¹H, −0.758 for ¹⁷O, 1.231 for ¹¹⁵In, 1.344 for ⁶⁹Ga and 0.350 for ⁶⁷Zn, from PySCF's table. An atom's spin is that within its own sphere, so the atoms' spins add up to less than one, and H's small sphere holds only about 37% of a neutral H atom's. The spread is the share of the atoms over which the spin lies, by the participation ratio of their spins' sizes. The pattern's standard deviation is that in field of all the ESR lines together, resolved splittings included, from the couplings of all the cell's In, Ga and H, taken as those isotopes, over all directions, at a g of 2 and in a much greater field. It isn't one line's width, and where one nucleus gives most of it, ESR may see separate lines. In, Ga and Zn count as bonded to O within 2.65, 2.35 and 2.5 Å, and to H within 2.45, 2.2 and 2.25, and H to O within 1.3.", "film's_making": "The film is modelled by 8 cubic, periodic and stoichiometric cells of 168 atoms, with no surface and no hydrogen of their own. A learned potential cooled each from a melt, at 10 K/ps from 1,900 to 700 K, at no pressure. r²SCAN relaxed the cells to zero pressure, though a cube keeps a shear stress of about 1 GPa, and aged them: it put a vacancy (neutral, and +2) or a proton at each O, or a hydride beside each metal atom, relaxed, undid that and relaxed again, and kept any form that was over 0.04 eV lower with no O–O or metal–metal bond. A wider search can still find lower ones. A sputtered or ALD film isn't made so, and its structure may differ.", "known_errors": "Such a form is almost never the stable one, and many sites have none. Of about 2,100, 99% lay over the mean of the two neighbouring charges in HSE06, and a neutral H atom by 1.7 to 3.2 eV. In eight small radicals in r²SCAN, each element's largest principal values were on average within 3% of those of PySCF with all electrons. In another, whose spin lies in a p orbital of O, r²SCAN's isotropic part there was 50% too large, and HSE06's 4%. At a Zn with spin in its d shell, the core's term that is left out can exceed the isotropic coupling. In six defects' cells in r²SCAN, four k-points moved the largest isotropic coupling by at most 3%, though in three the gap closed, so a larger cell, which wasn't tried, might not hold the electron so. LAK's and HSE06's values are at r²SCAN's structure, and would differ at their own. No second code has repeated a film.", "lab_check": "Against the largest principal values at ten nuclei, of interstitial Zn in ZnSe, H in CaF₂, muonium in MgO and the radicals ZnH, GaO and InO, HSE06's median miss was 5%, with eight within 30%, which passes our bars of 15% and three quarters. r²SCAN's was 5%, and LAK's 6%. But the only Ga and In among them, in GaO and InO, were 46 and 68% too small in HSE06, 30 and 44% in r²SCAN, and 10 and 12% in LAK. We found no measured coupling of a vacancy, or in a film.", "series": "Hyperfine couplings: oxygen vacancies in amorphous In–Ga–Zn oxide (In:Ga:Zn = 1:3:2)", "cell": {"name": "cell 6, site 134", "atoms_with_no_defect": "In12 Ga36 Zn24 O96", "side_Å": 12.77, "film's_density_g/cm³": 5.48}, "charge": "+1", "metals_about_the_vacant_site_in_the_perfect_film": "Ga2Zn", "atoms_within_4_Å_of_the_defect_or_described_below,_by_their_numbers_in_this_cell,_xyz_in_Å": "the vacant site: 0.00 0.00 0.00; Ga 15: -0.42 0.06 -1.72; Ga 16: 0.70 -1.36 0.90; Zn 53: -1.93 0.31 0.65; O 107: -2.02 0.89 -1.26; O 138: 2.43 -0.92 0.88; O 164: -1.14 2.48 0.69; O 75: 0.01 -2.87 0.10; Ga 38: 0.77 2.69 0.65; O 97: 1.95 2.01 -0.63; O 159: 1.00 1.68 2.14; O 155: -2.59 -1.51 0.29; O 151: -1.33 -1.36 -2.41; O 93: 0.59 -1.26 2.78; O 146: 0.63 0.87 -2.95; O 129: -2.11 0.55 2.53; Zn 67: -1.80 -2.81 -0.97; In 1: -0.26 0.64 3.61; Ga 22: 1.94 2.12 -2.44; O 99: 2.98 -1.13 -2.06; In 7: -2.46 3.00 -0.90; In 10: -1.01 -2.48 -4.15", "about_this_form": ["A wider search in r²SCAN has since found a lower form at this site and charge."], "electrons": "one more than O²⁻, OH⁻, H⁻ and H₂ need", "spin's_spread": {"r²SCAN": 0.057, "LAK": 0.057, "HSE06": 0.052}, "atom_with_the_most_spin_in_its_sphere": {"r²SCAN": "Ga 15", "LAK": "Ga 15", "HSE06": "Ga 15"}, "nuclei,_which_are_any_H_and_the_atoms_with_the_most_spin_or_contact_density": [{"nucleus": "⁶⁹Ga of atom 15", "neighbours": "O at 1.81, 1.83 and 1.86 Å; nearest metal Zn at 2.82 Å", "from_the_defect_Å": 1.77, "in_the_perfect_film": "O at 1.81, 1.83, 1.83 and 1.88 Å; nearest metal Zn at 2.75 Å", "moved_from_there_Å": 0.13, "spin_in_s,_p_and_d": {"r²SCAN": "0.051 0.078 0.009", "LAK": "0.050 0.075 0.009", "HSE06": "0.050 0.079 0.010"}, "isotropic_coupling_MHz": {"r²SCAN": 973, "LAK": 961, "HSE06": 937}, "principal_values_MHz": {"r²SCAN": [918, 923, 1079], "LAK": [902, 908, 1073], "HSE06": [880, 886, 1044]}}, {"nucleus": "⁶⁹Ga of atom 16", "neighbours": "O at 1.78, 1.84 and 1.88 Å; nearest metal In at 3.11 Å", "from_the_defect_Å": 1.77, "in_the_perfect_film": "O at 1.80, 1.82, 1.88 and 1.90 Å; nearest metal In at 3.11 Å", "moved_from_there_Å": 0.07, "spin_in_s,_p_and_d": {"r²SCAN": "0.026 0.055 0.013", "LAK": "0.024 0.052 0.013", "HSE06": "0.027 0.059 0.014"}, "isotropic_coupling_MHz": {"r²SCAN": 475, "LAK": 456, "HSE06": 483}, "principal_values_MHz": {"r²SCAN": [433, 437, 556], "LAK": [411, 415, 543], "HSE06": [439, 442, 567]}}, {"nucleus": "¹⁷O of atom 107", "neighbours_(and_how_many_O_each_metal_has)": "Ga at 1.86 Å (3 O), Zn at 2.00 Å (4 O), Zn at 2.10 Å (5 O), In at 2.19 Å (5 O)", "from_the_defect_Å": 2.54, "in_the_perfect_film": "Ga at 1.88 Å (4 O), Zn at 2.01 Å (5 O), Zn at 2.10 Å (5 O), In at 2.13 Å (5 O)", "moved_from_there_Å": 0.18, "spin_in_s,_p_and_d": {"r²SCAN": "0.004 0.073 0.000", "LAK": "0.004 0.075 0.000", "HSE06": "0.004 0.073 0.000"}, "isotropic_coupling_MHz": {"r²SCAN": -30.4, "LAK": -33.7, "HSE06": -29.0}, "principal_values_MHz": {"r²SCAN": [-15.8, -15.9, -59.5], "LAK": [-19.7, -20.0, -61.3], "HSE06": [-14.3, -14.4, -58.3]}}, {"nucleus": "¹⁷O of atom 75", "neighbours_(and_how_many_O_each_metal_has)": "Ga at 1.84 Å (3 O), Ga at 2.04 Å (4 O), Zn at 2.11 Å (5 O), In at 2.34 Å (5 O)", "from_the_defect_Å": 2.87, "in_the_perfect_film": "Ga at 1.88 Å (4 O), Ga at 2.00 Å (4 O), Zn at 2.12 Å (5 O), In at 2.29 Å (5 O)", "moved_from_there_Å": 0.07, "spin_in_s,_p_and_d": {"r²SCAN": "0.004 0.060 0.000", "LAK": "0.004 0.062 0.000", "HSE06": "0.004 0.057 0.000"}, "isotropic_coupling_MHz": {"r²SCAN": -32.9, "LAK": -36.1, "HSE06": -32.4}, "principal_values_MHz": {"r²SCAN": [-20.7, -20.9, -57.0], "LAK": [-24.1, -24.6, -59.7], "HSE06": [-20.6, -20.8, -55.9]}}, {"nucleus": "⁶⁷Zn of atom 53", "neighbours": "O at 1.91, 1.97, 2.00 and 2.31 Å; nearest metal Ga at 2.82 Å", "from_the_defect_Å": 2.06, "in_the_perfect_film": "O at 1.95, 1.99, 1.99, 2.10 and 2.33 Å; nearest metal Ga at 2.75 Å", "moved_from_there_Å": 0.07, "spin_in_s,_p_and_d": {"r²SCAN": "-0.002 0.010 0.015", "LAK": "-0.004 0.009 0.015", "HSE06": "-0.001 0.011 0.012"}, "isotropic_coupling_MHz": {"r²SCAN": -10.8, "LAK": -15.7, "HSE06": -6.2}, "principal_values_MHz": {"r²SCAN": [-3.0, -14.3, -15.1], "LAK": [-7.5, -19.4, -20.2], "HSE06": [1.4, -9.7, -10.3]}}, {"nucleus": "¹¹⁵In of atom 10", "neighbours": "O at 2.05, 2.09, 2.10, 2.15 and 2.32 Å; nearest metal In at 3.20 Å", "from_the_defect_Å": 4.94, "in_the_perfect_film": "O at 2.05, 2.07, 2.10, 2.15 and 2.34 Å; nearest metal In at 3.22 Å", "moved_from_there_Å": 0.02, "spin_in_s,_p_and_d": {"r²SCAN": "0.001 0.001 0.000", "LAK": "0.001 0.001 0.000", "HSE06": "0.001 0.001 0.000"}, "isotropic_coupling_MHz": {"r²SCAN": 25.2, "LAK": 20.5, "HSE06": 24.1}, "principal_values_MHz": {"r²SCAN": [23.9, 24.1, 27.6], "LAK": [19.2, 19.4, 22.9], "HSE06": [22.9, 23.0, 26.5]}}], "ESR_pattern's_standard_deviation_mT": {"whole": {"r²SCAN": 43.6, "LAK": 42.8, "HSE06": 42.4}, "without_the_nucleus_that_adds_most": {"r²SCAN": 19.4, "LAK": 18.6, "HSE06": 19.7}}, "run_times": ["r²SCAN single point with spin, and hyperfine couplings, in VASP (167 atoms): 1,243 s on 16 vCPUs (Intel Xeon).", "LAK single point with spin, and hyperfine couplings, in VASP (167 atoms): 2,172 s on 16 vCPUs (Intel Xeon).", "HSE06 single point with spin, and hyperfine couplings, in VASP (167 atoms): 7,622 s on 32 vCPUs (AMD EPYC)."]}